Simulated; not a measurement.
{"formula": "Bi4SnS7", "space_group": "P-3m1", "property": "Seebeck coefficient against doping and temperature", "of": {"carriers": "holes"}, "method": {"name": "Boltzmann equation at a constant relaxation time, on r²SCAN's bands with spin–orbit coupling and without rVV10", "program": "The DFT code and BoltzTraP2 26.3.1", "known_error": "In our tests on 18 doped crystals with gaps under 1 eV in r²SCAN, it missed 76 measured coefficients by 24 μV/K in the median, and nine in ten by under 100. Our checks add no k-points between the lines that a note describes, so a value can occasionally be off by several times what they show, above all where many bands cross near an edge, as in a supercell."}, "notes": ["The undoped values hang on the gap, and the coefficient above all on the assumption that electrons and holes have the same relaxation time.", "Each mass is that of one parabolic band with as many holes and the same conductivity or Seebeck coefficient. Those are of the holes alone, and count the undoped crystal's own among them.", "While one sign of carrier conducts, the coefficient depends on how the relaxation time changes with energy, and not on its length. The second set of values has scattering in proportion to the density of states, which in doped crystals missed measurements by more, nearly always falling short, and sometimes had the wrong sign.", "The highest power factor is sought among the dopings of 10¹⁷ to 10²¹ per cm³ that give the coefficient the carriers' own sign, and leave the Fermi level within 0.5 eV of the gap.", "Doping only moves the Fermi level in the static crystal's bands, which is crude at 10²¹ per cm³. Phonon drag and polarons are left out, and whether the crystal can be so doped or so heated isn't calculated.", "The remaining notes are on the crystal's structure and ground state.", "The ground state's two gaps alone don't show whether spin–orbit coupling has inverted the bands.", "Without spin–orbit coupling, the gap in r²SCAN+rVV10 of a compound of Pb, Bi or Po can be far wider than the real one, as it is in PbTe and Bi₂Te₃.", "With spin–orbit coupling a gap in r²SCAN+rVV10 is usually too narrow, unless the bands are inverted, so it needn't be nearer the real one than the gap without."], "caution": "Some of these results are doubtful; see the notes after them.", "structure": {"cell": {"a": 4.027, "c": 22.076}, "sites": [["Bi", "2d", "1/3", "2/3", 0.1619], ["Bi", "2d", "1/3", "2/3", 0.4158], ["Sn", "1a", 0, 0, 0], ["S", "1b", 0, 0, 0.5], ["S", "2c", 0, 0, 0.2261], ["S", "2d", "1/3", "2/3", 0.6489], ["S", "2d", "1/3", "2/3", 0.9234]], "relaxed_in": "r²SCAN+rVV10", "starting_structure": "a calculated one, made by putting other elements into a structure from the Materials Project or the Crystallography Open Database and relaxing it with the learned potential PET-OMat"}, "values": {"net_doping_per_cm3": [1e+18, 1e+19, 1e+20, 1e+21], "seebeck_coefficient_microvolt_per_K": {"300 K": [404, 477, 289, 117], "600 K": [-134, -45, 302, 144], "900 K": [-111, -100, 76, 150]}, "seebeck_coefficient_with_scattering_by_density_of_states_microvolt_per_K": {"300 K": [-444, 287, 196, 84], "600 K": [-217, -249, -193, 131], "900 K": [-138, -147, -204, 18]}, "seebeck_coefficient_by_axis_microvolt_per_K": {"a": {"300 K": [357, 499, 311, 128], "600 K": [-149, -69, 305, 150], "900 K": [-120, -110, 60, 154]}, "c": {"300 K": [576, 412, 218, null], "600 K": [346, 377, null, null], "900 K": [null, null, null, null]}}, "conductivity_over_relaxation_time_1e18_per_ohm_m_s": {"300 K": [0.024, 0.18, 1.7, 13], "600 K": [0.72, 0.58, 1.2, 9.9], "900 K": [2.3, 2.1, 1.8, 7.9]}, "conductivity_over_relaxation_time_by_axis_1e18_per_ohm_m_s": {"a": {"300 K": [0.029, 0.2, 2.0, 17], "600 K": [1.1, 0.82, 1.6, 13], "900 K": [3.4, 3.1, 2.5, 11]}, "c": {"300 K": [0.015, 0.14, 1.2, null], "600 K": [0.065, 0.093, null, null], "900 K": [null, null, null, null]}}, "undoped_seebeck_coefficient_microvolt_per_K": {"300 K": -261, "600 K": -140, "900 K": -112}, "undoped_seebeck_coefficient_with_scattering_by_density_of_states_microvolt_per_K": {"300 K": -436, "600 K": -213, "900 K": -137}, "undoped_seebeck_coefficient_by_axis_microvolt_per_K": {"a": {"300 K": -305, "600 K": -154, "900 K": -120}, "c": {"300 K": 371, "600 K": 340, "900 K": null}}, "undoped_conductivity_over_relaxation_time_1e18_per_ohm_m_s": {"300 K": 0.026, "600 K": 0.75, "900 K": 2.3}, "undoped_conductivity_over_relaxation_time_by_axis_1e18_per_ohm_m_s": {"a": {"300 K": 0.037, "600 K": 1.1, "900 K": 3.4}, "c": {"300 K": 0.0051, "600 K": 0.063, "900 K": null}}, "undoped_carriers_of_each_sign_per_cm3": {"300 K": 2.5e+17, "600 K": 8.7e+18, "900 K": 3.3e+19}, "fermi_level_below_the_valence_band_top_eV": {"300 K": [-0.14, -0.08, -0.02, 0.06], "600 K": [-0.23, -0.2, -0.1, 0.03], "900 K": [-0.29, -0.27, -0.19, 0.0]}, "conductivity_mass_in_electron_masses": {"300 K": [1.6, 1.6, 1.6, 2.1], "600 K": [2.4, 2.4, 2.5, 2.9], "900 K": [3.2, 3.2, 3.2, 3.6]}, "seebeck_mass_in_electron_masses": {"300 K": [4.2, 4.2, 4.3, 4.4], "600 K": [3.4, 3.4, 3.4, 2.9], "900 K": [2.6, 2.6, 2.6, 2.2]}, "highest_power_factor_over_relaxation_time_1e10_W_per_m_K2_s": {"300 K": 21, "600 K": 23, "900 K": 18}, "doping_at_that_power_factor_per_cm3": {"300 K": 5e+20, "600 K": 6e+20, "900 K": 8e+20}, "seebeck_coefficient_at_that_power_factor_microvolt_per_K": {"300 K": 168, "600 K": 191, "900 K": 168}, "gap_of_these_bands_eV": 0.26}, "ground_state": {"method": "r²SCAN+rVV10", "program": "dft", "energy_above_hull_meV_per_atom": 42, "magnetic_order": "none"}, "notes_on_the_results": {"notes": ["The undoped crystal's own electrons and holes change the coefficient by 10 μV/K or more up to 10¹⁸ per cm³ at 300 K, up to 10²⁰ at 600 K and up to 10²⁰ at 900 K, and the second set's often at heavier doping and lower temperature too. Those values, of which some even have their sign reversed, hang on the gap, and on giving electrons and holes the same relaxation time. r²SCAN usually makes a gap too narrow. HSE06 gives these bands a gap of 0.50 eV.", "The bands have a gap of 0.26 eV, against a gap of 0.82 eV without spin–orbit coupling.", "The sums count the calculated bands' states within 1.2 eV of the band edges, with BoltzTraP2's limit on the Fermi function's argument (fd._FD_XMAX) set to 60. For the second set, our script finds the mean squared velocity at each energy in bins of 0.005 meV, on up to eight randomly shifted k-meshes.", "BoltzTraP2 interpolated the bands from 413 k-points that symmetry leaves distinct, and misses further points near the edges by about 2 meV. The crystal's lattice planes lie up to 22.1 Å apart, so each k-point near a band edge was put on a line of 16 across the zone, at right angles to those planes. As a check, the sums were repeated with lines of half as many, and with a Fourier series that is smoother from one line to the next, and on a coarser mesh of the interpolated bands, each time with other random shifts. That changes the given tables of Seebeck coefficients and conductivities by 5% or less, with a coefficient's size taken as at least 86 μV/K and at most 500. Any that it changes by over 5%, or doesn't give, is null, as is an axis's coefficient wherever its conductivity is. So is any mass or power factor that rests on one, or itself changes by over 10%, or whose best doping isn't settled.", "The values without an axis are for grains of all orientations side by side. It can conduct under 5% as well along c as it does at best, so the coefficient there is of little use, and a few carriers of the other sign can set it.", "The remaining notes are on the crystal's structure and ground state.", "Another structure of this formula, one built by analogy with a form of SnSb₄S₇, in space group P2_1/m, lies 16 meV per atom below the crystal."]}, "run_times": {"this_property": ["r²SCAN single point, 2 runs (12 atoms): 9 s (36 k-points) and 13 s (162 k-points) on 4 vCPUs (AMD EPYC).", "r²SCAN single point with band energies (12 atoms, 144 k-points, bands at 72 k-points): 9 s on 16 vCPUs (Intel Xeon).", "r²SCAN single point with band energies (12 atoms, 144 k-points, bands at 31 k-points): 21 s on 4 vCPUs (AMD EPYC).", "r²SCAN+SOC single point with band energies, 3 runs (12 atoms, 98 k-points): from 17 s (bands at 10 k-points) to 51 s (bands at 97 k-points) on 16 vCPUs (Intel Xeon), summing to 95 s.", "r²SCAN+SOC single point with band energies, 2 runs (12 atoms, 98 k-points, bands at 162 k-points): 55 s to 1.7 min each on 16 vCPUs (Intel Xeon).", "BoltzTraP2, band interpolation and Boltzmann transport, 4 runs (12 atoms, 8 bands): from 12 s (209 irreducible k-points) to 54 s (413 irreducible k-points) on 4 vCPUs (AMD EPYC), summing to 2.3 min.", "Together these used 81 vCPU-minutes."]}}